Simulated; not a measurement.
{"formula": "SiO2", "space_group": "Cc", "property": "core-level binding energy in X-ray photoemission", "of": {"line": "Si 2p3/2"}, "method": {"name": "HSE06 without the valence electrons' spin–orbit coupling, with a core electron taken out of one atom in a supercell of 36 atoms, and the valence electrons relaxed (ΔSCF)", "program": "dft", "known_error": "In our tests without moments, this calculation in HSE06 missed 25 measured lines of B to Ti by 0.45 eV on average, mostly on the low side."}, "notes": ["The hole leaves the supercell charged. The DFT code adds 1.19 eV for its periodic images, with the electrons' permittivity of 2.1 that it gives in r²SCAN.", "Counted from the valence band's top, an energy tells as much of that top as of the atom's charge, and a spectrum that is counted from the Fermi level would lie higher.", "The sites of Si are numbered as the structure lists them, and a value without a site is the mean over its atoms.", "The energies are the calculation's own, with no measured line to set their scale. In the supercell, the DFT code's search for a lower state of the electrons was off. Satellites, vibrations and surfaces are left out.", "The remaining notes are on the crystal's structure and ground state.", "The gap in r²SCAN is typically 20 to 30% too narrow, by our tests."], "caution": "The crystal's structure or ground state is in some doubt; see the notes after the results.", "structure": {"cell": {"a": 5.053, "b": 8.613, "c": 8.282, "beta": 91.94}, "sites": [["Si", "4a", 0, 0.1262, 0], ["Si", "4a", 0.0026, 0.2096, 0.6257], ["O", "4a", 0.2995, 0.1562, 0.0661], ["O", "4a", 0.301, 0.2705, 0.6041], ["O", "4a", 0.4402, 0.4433, 0.0183], ["O", "4a", 0.4624, 0.328, 0.313]], "relaxed_in": "r²SCAN", "starting_structure": "a calculated one from the Materials Project"}, "values": {"binding_energy_from_the_valence_band_top_eV": 99.06, "binding_energy_from_the_valence_band_top_by_site_eV": {"Si1": 99.06, "Si2": 99.05}, "counted_from": "the valence band's top"}, "ground_state": {"method": "r²SCAN", "program": "dft", "energy_above_hull_meV_per_atom": 8, "magnetic_order": "none"}, "notes_on_the_results": {"notes": ["The same calculation in plain r²SCAN gives a mean of 101.65 eV. Part of that difference is the core's own, and alike in all of the element's crystals.", "The remaining notes are on the crystal's structure and ground state.", "The crystal lies 8 meV per atom above another structure of this formula, a measured one (COD 9005017) in space group P3_221."]}, "run_times": {"this_property": ["HSE06 single point (12 atoms, 24 k-points): 8 s on 16 vCPUs (AMD EPYC).", "r²SCAN DFPT permittivity and Born charges with their ground state (12 atoms, 48 k-points, further k-points of its own for the field's response): 12 s on 16 vCPUs (AMD EPYC).", "pydefect, image-charge correction: 2 s on 4 vCPUs (AMD EPYC).", "HSE06 ΔSCF core-level binding energy from a ground state and a spin-polarised core-hole run, 2 runs (36 atoms, 8 k-points): 6.4 to 8.5 min each on 16 vCPUs (AMD EPYC).", "r²SCAN single point (12 atoms, 24 k-points): 6 s on 4 vCPUs (AMD EPYC).", "r²SCAN ΔSCF core-level binding energy from a ground state and a spin-polarised core-hole run, 2 runs (36 atoms, 8 k-points): 25 to 27 s each on 16 vCPUs (AMD EPYC).", "Together these used 4.3 vCPU-hours."]}}